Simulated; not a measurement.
{"formula": "La2YO3", "space_group": "P-3m1", "property": "Bader charges", "method": {"name": "r²SCAN, with Bader's analysis of the density", "program": "our DFT code", "known_error": "In our tests on over 100 crystals, our DFT code's and VASP's mean charges of an element differed by 0.01 e in the median, and by about 0.3 e at most, in perchlorates, where our DFT code's match a calculation with all the electrons."}, "notes": ["Sites are numbered by element in the order of the structure's list, and are given only where an element's atoms differ by 0.05 e or more.", "A Bader charge is not an oxidation state: in a salt it's usually smaller, and in an alloy it also counts how the atoms share the space.", "Our own script averages the atoms' charges, and gives any maximum of the density on a bond between two like atoms of a non-metal or metalloid to those atoms.", "Electrons between the atoms, as in an electride, count as an atom's unless the density has a maximum there."], "structure": {"cell": {"a": 3.512, "c": 8.968}, "sites": [["La", "2d", "1/3", "2/3", 0.3295], ["Y", "1a", 0, 0, 0], ["O", "1b", 0, 0, 0.5], ["O", "2d", "1/3", "2/3", 0.8687]], "relaxed_in": "r²SCAN", "starting_structure": "a calculated one from the Open Quantum Materials Database"}, "values": {"mean_charges_e": {"La": 1.28, "Y": 1.94, "O": -1.5}, "charges_of_unlike_sites_e": {"O1": -1.46, "O2": -1.52}, "mean_basin_volumes_Å3": {"La": 21.7, "Y": 13.3, "O": 13.0}}, "ground_state": {"method": "r²SCAN", "program": "our DFT code", "energy_above_hull_meV_per_atom": 65, "magnetic_order": "none"}, "run_times": {"this_property": ["Our DFT code, r²SCAN single point with Bader charges (6 atoms, 1,125 k-points): 15 s on 4 vCPUs (AMD EPYC)."]}}